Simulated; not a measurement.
{"formula": "LaMgAg2Al", "space_group": "I-4m2", "property": "optical response and colour of a metal", "method": {"name": "r²SCAN", "program": "dft", "known_error": "In our tests on 21 metals, its reflectance near 633 nm missed the measured one by 4 percentage points in the median, but by 19 to 28 in copper, TiN and AuAl₂, and in an earlier test by 38 in VN."}, "notes": ["The spectrum is that of independent particles, without local fields or spin–orbit coupling. The free electrons' damping isn't calculated, but taken as 0.1 eV. The transitions between bands are smeared by 0.1 eV, and their lifetimes, which would smooth peaks and dips, are left out.", "A reflectance is a flat surface's at normal incidence, and the colour is that of its mirror reflection in daylight. They and ε are means over polarisations. The film is free-standing and has that mean ε, and the sunlight is AM1.5G. The sphere is far smaller than the wavelength, and a value for a range is a mean over photon energy.", "r²SCAN puts the filled d bands of Ag too high, so any transitions from them begin too low, in a true metal by some tenths of an eV. r²SCAN misplaces the f levels of La, so the transitions from or to them are unreliable.", "The lowest plasmon is taken as the first energy at which ε₁ rises through zero with an ε₂ under 2, or under 5 if that zero is sharp. The strongest peak of energy loss can lie far higher. Over 8 eV ε₁ often grazes zero, so the plasmon can be many eV wide, and another zero could have counted. Its energy hasn't been tested against measurement."], "values": {"unscreened_plasma_energy_of_free_electrons_eV": 4.94, "least_unscreened_plasma_energy_over_polarisations_eV": 4.03, "polarisation_of_plasmon_and_onset": "across c", "lowest_plasmon_eV": 10.99, "interband_onset_eV": null, "reflectance_percent": {"450 nm": 52, "550 nm": 58, "633 nm": 64, "650 nm": 65}, "permittivity_at_633_nm": {"ε1": -9.2, "ε2": 13}, "interband_ε2": {"0.5 eV": 80, "0.75 eV": 54, "1 eV": 25, "1.25 eV": 18, "1.5 eV": 13, "2 eV": 12, "3 eV": 7.6, "5 eV": 5.7}, "plasmonic_quality_−ε1/ε2_at_633_nm": 0.69, "colour_CIELAB": {"L*": 81, "a*": 4, "b*": 7, "C*": 8}, "sunlight_absorbed_by_an_opaque_piece_percent": 33, "daylight_through_a_10_nm_film_percent": 37, "width_of_hyperbolic_range_eV": 0.0, "absorption_of_a_small_sphere_in_water_um2_per_um3": {"400 to 700 nm": 26, "700 to 1350 nm": 5.7}, "mean_interband_ε2_from_800_to_2500_nm": 34}, "structure": {"cell": {"a": 4.369, "c": 11.874}, "sites": [["La", "2a", 0, 0, 0], ["Mg", "2c", 0, 0.5, 0.25], ["Ag", "4e", 0, 0, 0.384], ["Al", "2d", 0, 0.5, 0.75]], "relaxed_in": "r²SCAN", "starting_structure": "a calculated one from the Alexandria database"}, "ground_state": {"method": "r²SCAN", "program": "dft", "energy_above_hull_meV_per_atom": 77, "magnetic_order": "none"}, "notes_on_the_results": {"notes": ["The free electrons' plasma energy is 4.94 eV (5.3 across c and 4.0 along c). The plasmon is given for light polarised across c, where the crystal conducts best. With the transitions between bands, the lowest plasmon lies at 10.99 eV, where that polarisation's ε₁ rises through zero and ε₂, with the free electrons' part, is 0.77.", "For light polarised across c, the ε₂ of the transitions between bands is already over 1 at 0.3 eV, the lowest energy that is looked at, so no onset is given. A clear window, in which it stays under 1 just above the plasmon, is looked for only where the plasmon lies under 5 eV.", "At 633 nm, depending on the polarisation, it reflects 66% across c and 61% along c, a contrast of 5 points.", "The absorption of a small sphere of it in water has no strong, clear peak between 0.5 and 5 eV, but rises to 81 μm² per μm³ by 5 eV. The sphere's plasmon needs ε₁ near −3.5 and a small ε₂.", "From 3.03 eV to 3.38 eV, ε₁ is negative for one polarisation and positive for another. But to count as hyperbolic it has to be larger in size than ε₂ in both, and no such range is 0.05 eV wide. Within that stretch it comes nearest at 3.24 eV, where ε is −2.6 + 6.9i across c and 1.7 + 11i along c."]}, "run_times": {"this_property": ["r²SCAN single point with independent-particle optics (5 atoms, 512 k-points, 78 bands, k·p interpolation between the k-points): 54 s on 4 vCPUs (AMD EPYC)."]}}